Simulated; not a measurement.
{"formula": "ZrTiAsP", "space_group": "P-6m2", "property": "optical response and colour of a metal", "method": {"name": "r²SCAN", "program": "dft", "known_error": "In our tests on 21 metals, its reflectance near 633 nm missed the measured one by 4 percentage points in the median, but by 19 to 28 in copper, TiN and AuAl₂, and in an earlier test by 38 in VN."}, "notes": ["The spectrum is that of independent particles, without local fields or spin–orbit coupling. The free electrons' damping isn't calculated, but taken as 0.1 eV. The transitions between bands are smeared by 0.1 eV, and their lifetimes, which would smooth peaks and dips, are left out.", "A reflectance is a flat surface's at normal incidence, and the colour is that of its mirror reflection in daylight. They and ε are means over polarisations. The film is free-standing and has that mean ε, and the sunlight is AM1.5G. The sphere is far smaller than the wavelength, and a value for a range is a mean over photon energy. The dip is the lowest clear local minimum from 390 to 750 nm, and its place is only rough.", "The lowest plasmon is taken as the first energy at which ε₁ rises through zero with an ε₂ under 2, or under 5 if that zero is sharp. The strongest peak of energy loss can lie far higher. Over 8 eV ε₁ often grazes zero, so the plasmon can be many eV wide, and another zero could have counted. Its energy hasn't been tested against measurement."], "structure": {"cell": {"a": 3.661, "c": 12.297}, "sites": [["Zr", "2g", 0, 0, 0.3551], ["Ti", "2h", "1/3", "2/3", 0.1317], ["As", "1a", 0, 0, 0], ["As", "1d", "1/3", "2/3", 0.5], ["P", "2i", "2/3", "1/3", 0.2338]], "relaxed_in": "r²SCAN", "starting_structure": "a calculated one from the Open Quantum Materials Database"}, "values": {"unscreened_plasma_energy_of_free_electrons_eV": 2.56, "least_unscreened_plasma_energy_over_polarisations_eV": 1.92, "polarisation_of_plasmon_and_onset": "across c", "lowest_plasmon_eV": 19.13, "interband_onset_eV": null, "reflectance_percent": {"450 nm": 45, "550 nm": 48, "633 nm": 51, "650 nm": 50}, "permittivity_at_633_nm": {"ε1": 3.2, "ε2": 22}, "dip_in_reflectance": {"wavelength_nm": 430, "reflectance_percent": 44}, "interband_ε2": {"0.5 eV": 50, "0.75 eV": 43, "1 eV": 36, "1.25 eV": 28, "1.5 eV": 21, "2 eV": 21, "3 eV": 14, "5 eV": 8.0}, "colour_CIELAB": {"L*": 75, "a*": 1, "b*": 4, "C*": 4}, "sunlight_absorbed_by_an_opaque_piece_percent": 47, "daylight_through_a_10_nm_film_percent": 26, "width_of_hyperbolic_range_eV": 0.0, "absorption_of_a_small_sphere_in_water_um2_per_um3": {"400 to 700 nm": 14, "700 to 1350 nm": 5.7}, "mean_interband_ε2_from_800_to_2500_nm": 35}, "ground_state": {"method": "r²SCAN", "program": "dft", "energy_above_hull_meV_per_atom": 14, "magnetic_order": "none"}, "notes_on_the_results": {"notes": ["The free electrons' plasma energy is 2.56 eV (2.8 across c and 1.9 along c). The plasmon is given for light polarised across c, where the crystal conducts best. That polarisation's ε₁ first rises through zero at 0.59 eV, but with an ε₂ of 52 that is too damped to count as a plasmon. The lowest zero that is sharp, or has little loss, is the plasmon at 19.13 eV.", "For light polarised across c, the ε₂ of the transitions between bands is already over 1 at 0.3 eV, the lowest energy that is looked at, so no onset is given. A clear window, in which it stays under 1 just above the plasmon, is looked for only where the plasmon lies under 5 eV.", "At 633 nm, by axis, ε is 4.0 + 15i across c and 1.6 + 34i along c. Depending on the polarisation, it reflects 46% across c and 61% along c, a contrast of 15 points.", "The absorption of a small sphere of it in water has no strong, clear peak between 0.5 and 5 eV, but rises to 59 μm² per μm³ by 5 eV. The sphere's plasmon needs ε₁ near −3.5 and a small ε₂.", "From 1.99 eV to 3.04 eV, ε₁ is negative for one polarisation and positive for another, and that is the widest of several such stretches. But to count as hyperbolic it has to be larger in size than ε₂ in both, and no such range is 0.05 eV wide. Within that stretch it comes nearest at 2.52 eV, where ε is 6.6 + 13i across c and −6.0 + 16i along c."]}, "run_times": {"this_property": ["r²SCAN single point with independent-particle optics (8 atoms, 576 k-points, 109 bands, k·p interpolation between the k-points): 63 s on 4 vCPUs (AMD EPYC)."]}}